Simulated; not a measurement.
{"formula": "Y4PS", "space_group": "C2/m", "property": "altermagnetism and spin splitting", "method": {"name": "r²SCAN+rVV10", "program": "dft", "known_error": "Its classing of a given order agreed with a second analysis for all 137 antiferromagnets in our tests, so it is as sure as the calculated order and structure."}, "caution": "The crystal's structure or ground state is in some doubt; see the notes after the results.", "structure": {"cell": {"a": 14.178, "b": 3.846, "c": 6.653, "beta": 118.02}, "sites": [["Y", "4i", 0.1286, 0, 0.4603], ["Y", "4i", 0.3711, 0, 0.0359], ["P", "2a", 0, 0, 0], ["S", "2d", 0, 0.5, 0.5]], "relaxed_in": "r²SCAN+rVV10", "starting_structure": "a calculated one from the Alexandria database"}, "values": {"is_altermagnet": false, "largest_spin_moment_within_a_sphere_μB": 0.11}, "ground_state": {"method": "r²SCAN+rVV10", "program": "dft", "energy_above_hull_meV_per_atom": 67, "magnetic_order": "antiferromagnetic"}, "notes_on_the_results": {"notes": ["In the calculated order, spins are opposed in all of the Y1–Y2 pairs at 3.76 Å and in all of the Y1–Y1 pairs at 3.76 Å. An element's sites are numbered as they come in the structure. The real crystal's pattern can be another.", "It isn't an altermagnet, since an inversion takes one spin's atoms to the other's, which makes the two spins' bands the same at every k-point. None of the orders that were searched is one.", "The remaining notes are on the crystal's structure and ground state.", "Only some starts reach its moments, and DFT often gives such a metal moments that the real one lacks, so this one's may not be real."]}}